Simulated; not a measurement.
{"formula": "CaPdF6", "space_group": "R-3m", "property": "lattice thermal conductivity", "of": {"temperature_K": 300}, "method": {"name": "harmonic phonons by finite displacements in r²SCAN", "program": "Our DFT code for the forces and phonopy 4.13 for the interpolation, with our own scripts for the force constants and sums", "known_error": "In our tests of r²SCAN, 11 of 136 crystals with a measured structure had an imaginary mode, and in 7 crystals whose lowest mode was at 20i to 73i cm⁻¹, VASP's lay within 9 cm⁻¹ of it."}, "notes": ["The remaining notes are on the crystal's structure and ground state.", "In our tests on compounds of Rh, Ir, Pd, Pt or Au with oxygen or a halogen, the gap in r²SCAN was typically 30 to 50% narrower than HSE06's, which may itself be too wide."], "caution": "Some of these results are doubtful; see the notes after them.", "structure": {"cell": {"a": 7.059, "c": 6.781}, "sites": [["Ca", "3a", 0, 0, 0], ["Pd", "3b", 0, 0, 0.5], ["F", "18h", 0.1202, 0.8798, 0.6795]], "relaxed_in": "r²SCAN", "starting_structure": "a calculated one from the Alexandria database"}, "values": {"conductivity_W_per_m_K": null}, "ground_state": {"method": "r²SCAN", "program": "our DFT code", "energy_above_hull_meV_per_atom": 48, "magnetic_order": "none"}, "notes_on_the_results": {"notes": ["No conductivity was calculated, since the Boltzmann equation needs every phonon to be real.", "There are imaginary modes at 5 of the 8 wavevectors that were calculated. The lowest calculated mode is 78i cm⁻¹ at Γ. It has 100% of its kinetic energy on F, and moves the atoms mostly perpendicular to c. F moves furthest. So the crystal would distort at 0 K, unless zero-point motion prevents it. Heat can make such a structure stable, which harmonic phonons can't show.", "The remaining notes are on the crystal's structure and ground state.", "The crystal lies 48 meV per atom above another structure of this formula, a measured one (COD 1537399) in space group R-3."]}, "run_times": {"this_property": ["Our DFT code, r²SCAN single point (8 atoms, 432 k-points): 14 s on 4 vCPUs (Intel Xeon).", "Our DFT code, r²SCAN single point, 50 runs: from 13 s (8 atoms, 432 k-points) to 2.4 min (48 atoms, 72 k-points) on 16 vCPUs, summing to 42 min.", "Our DFT code, r²SCAN DFPT permittivity and Born charges with their ground state (8 atoms, 160 k-points, further k-points of its own for the field's response): 22 s on 4 vCPUs (Intel Xeon).", "phonopy, phonon spectrum and thermal properties from given force constants (8 atoms): 3 s on 4 vCPUs (Intel Xeon).", "phonopy, phonon density of states from given force constants (8 atoms): 2 s on 4 vCPUs (Intel Xeon).", "Together these used 11 vCPU-hours."]}}